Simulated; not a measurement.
{"series": "Ions by the loss of F from SnFₙCl, in the gas", "what_changes": "the number of F ligands, n", "about": "These values are gathered from the members' own records, and the series may have further members that aren't given here. A pair of members is compared in the methods that have both. The methods disagree on it if two put it in opposite orders, each by more than any stated margin, and it's otherwise too close to tell if one is within that margin. Signs are counted likewise. A percentage is null where the mean size is within the margin. Agreement between methods doesn't show that they're right.", "quantities": [{"quantity": "the threshold at 0 K of dissociative attachment, with the electron on what is lost, in eV", "methods_and_checks": ["A threshold is the least energy that an electron has to bring for the parts at rest, with no barrier or resonance calculated, and a negative one means that the step gives out energy. Single points in PySCF, in a triple-zeta basis with diffuse functions (quadruple zeta for CCSD(T)), on ωB97X-D3(BJ) structures, with a shared spin–orbit shift and, unless the value is vertical, zero-point energy. A member may never have been made. Each ion has the lowest form that any start reached. Other isomers weren't searched for, and may lie lower. Thresholds of attachment aren't checked against measurements."], "members": [{"member": "e⁻ + SnFCl → SnCl + F⁻", "ωB97M-V": 1.74, "PBE0-D3(BJ)": 1.74, "r²SCAN-D4": 1.83, "B2GP-PLYP-D3(BJ)": 1.71, "CCSD(T)": 1.77}, {"member": "e⁻ + SnF2Cl → SnFCl + F⁻", "ωB97M-V": -0.59, "PBE0-D3(BJ)": -0.5, "r²SCAN-D4": -0.35, "B2GP-PLYP-D3(BJ)": -0.71, "CCSD(T)": -0.61}, {"member": "e⁻ + SnF3Cl → SnF2Cl + F⁻", "ωB97M-V": 1.22, "PBE0-D3(BJ)": 1.18, "r²SCAN-D4": 1.21, "B2GP-PLYP-D3(BJ)": 1.17, "CCSD(T)": 1.36}], "agreement": {"margin": 0.05, "all methods": {"on_each_member's_sign": {"agree": 3, "disagree": 0}, "on_each_pair's_order": {"agree": 3, "disagree": 0}}, "PBE0-D3(BJ) against ωB97M-V": {"on_each_member's_sign": {"agree": 3, "disagree": 0}, "on_each_pair's_order": {"agree": 3, "disagree": 0}, "mean_difference": 0.0167, "mean_absolute_difference_as_percent_of_the_mean_size": 3.7, "mean_absolute_difference_in_changes_between_members_as_percent_of_their_mean_size": 5.6}, "r²SCAN-D4 against ωB97M-V": {"on_each_member's_sign": {"agree": 3, "disagree": 0}, "on_each_pair's_order": {"agree": 3, "disagree": 0}, "mean_difference": 0.107, "mean_absolute_difference_as_percent_of_the_mean_size": 9.6, "mean_absolute_difference_in_changes_between_members_as_percent_of_their_mean_size": 10.7}, "B2GP-PLYP-D3(BJ) against ωB97M-V": {"on_each_member's_sign": {"agree": 3, "disagree": 0}, "on_each_pair's_order": {"agree": 3, "disagree": 0}, "mean_difference": -0.0667, "mean_absolute_difference_as_percent_of_the_mean_size": 5.6, "mean_absolute_difference_in_changes_between_members_as_percent_of_their_mean_size": 3.9}, "CCSD(T) against ωB97M-V": {"on_each_member's_sign": {"agree": 3, "disagree": 0}, "on_each_pair's_order": {"agree": 3, "disagree": 0}, "mean_difference": 0.05, "mean_absolute_difference_as_percent_of_the_mean_size": 5.4, "mean_absolute_difference_in_changes_between_members_as_percent_of_their_mean_size": 6.9}}}, {"quantity": "the threshold at 0 K of dissociative ionisation, in eV", "methods_and_checks": ["A threshold is the least energy that an electron has to bring for the parts at rest, with no barrier or resonance calculated, and a negative one means that the step gives out energy. Single points in PySCF, in a triple-zeta basis with diffuse functions (quadruple zeta for CCSD(T)), on ωB97X-D3(BJ) structures, with a shared spin–orbit shift and, unless the value is vertical, zero-point energy. A member may never have been made. Each ion has the lowest form that any start reached. Other isomers weren't searched for, and may lie lower. The check that follows covers only the members that are marked as within it. On 16 measured thresholds of dissociative ionisation (of halomethanes, three hydrides and three carbonyls), ωB97M-V is off by a mean of 0.25 eV (2.1%), which passes the limit of 3% that was set beforehand, as do its trends."], "members": [{"member": "e⁻ + SnFCl → SnCl⁺ + F + 2 e⁻", "ωB97M-V": 12.23, "PBE0-D3(BJ)": 12.15, "r²SCAN-D4": 12.36, "B2GP-PLYP-D3(BJ)": 12.19, "CCSD(T)": 12.27}, {"member": "e⁻ + SnF2Cl → SnFCl⁺ + F + 2 e⁻", "ωB97M-V": 13.16, "PBE0-D3(BJ)": 13.04, "r²SCAN-D4": 13.23, "B2GP-PLYP-D3(BJ)": 13.11, "CCSD(T)": 13.23}, {"member": "e⁻ + SnF3Cl → SnF2Cl⁺ + F + 2 e⁻", "ωB97M-V": 14.08, "PBE0-D3(BJ)": 13.95, "r²SCAN-D4": 14.11, "B2GP-PLYP-D3(BJ)": 14.07, "CCSD(T)": 14.19}], "agreement": {"margin": 0.05, "all methods": {"on_each_member's_sign": {"agree": 3, "disagree": 0}, "on_each_pair's_order": {"agree": 3, "disagree": 0}}, "PBE0-D3(BJ) against ωB97M-V": {"on_each_member's_sign": {"agree": 3, "disagree": 0}, "on_each_pair's_order": {"agree": 3, "disagree": 0}, "mean_difference": -0.11, "mean_absolute_difference_as_percent_of_the_mean_size": 0.8, "mean_absolute_difference_in_changes_between_members_as_percent_of_their_mean_size": 2.7}, "r²SCAN-D4 against ωB97M-V": {"on_each_member's_sign": {"agree": 3, "disagree": 0}, "on_each_pair's_order": {"agree": 3, "disagree": 0}, "mean_difference": 0.0767, "mean_absolute_difference_as_percent_of_the_mean_size": 0.6, "mean_absolute_difference_in_changes_between_members_as_percent_of_their_mean_size": 5.4}, "B2GP-PLYP-D3(BJ) against ωB97M-V": {"on_each_member's_sign": {"agree": 3, "disagree": 0}, "on_each_pair's_order": {"agree": 3, "disagree": 0}, "mean_difference": -0.0333, "mean_absolute_difference_as_percent_of_the_mean_size": 0.3, "mean_absolute_difference_in_changes_between_members_as_percent_of_their_mean_size": 2.2}, "CCSD(T) against ωB97M-V": {"on_each_member's_sign": {"agree": 3, "disagree": 0}, "on_each_pair's_order": {"agree": 3, "disagree": 0}, "mean_difference": 0.0733, "mean_absolute_difference_as_percent_of_the_mean_size": 0.6, "mean_absolute_difference_in_changes_between_members_as_percent_of_their_mean_size": 3.8}}}, {"quantity": "the threshold at 0 K of dissociative attachment, with the electron on what remains, in eV", "methods_and_checks": ["A threshold is the least energy that an electron has to bring for the parts at rest, with no barrier or resonance calculated, and a negative one means that the step gives out energy. Single points in PySCF, in a triple-zeta basis with diffuse functions (quadruple zeta for CCSD(T)), on ωB97X-D3(BJ) structures, with a shared spin–orbit shift and, unless the value is vertical, zero-point energy. A member may never have been made. Each ion has the lowest form that any start reached. Other isomers weren't searched for, and may lie lower. Thresholds of attachment aren't checked against measurements."], "members": [{"member": "e⁻ + SnFCl → SnCl⁻ + F", "ωB97M-V": 3.77, "PBE0-D3(BJ)": 3.58, "r²SCAN-D4": 3.67, "B2GP-PLYP-D3(BJ)": 3.76, "CCSD(T)": 3.75}, {"member": "e⁻ + SnF2Cl → SnFCl⁻ + F", "ωB97M-V": 1.4, "PBE0-D3(BJ)": 1.34, "r²SCAN-D4": 1.52, "B2GP-PLYP-D3(BJ)": 1.33, "CCSD(T)": 1.4}, {"member": "e⁻ + SnF3Cl → SnF2Cl⁻ + F", "ωB97M-V": 0.44, "PBE0-D3(BJ)": 0.39, "r²SCAN-D4": 0.52, "B2GP-PLYP-D3(BJ)": 0.36, "CCSD(T)": 0.54}], "agreement": {"margin": 0.05, "all methods": {"on_each_member's_sign": {"agree": 3, "disagree": 0}, "on_each_pair's_order": {"agree": 3, "disagree": 0}}, "PBE0-D3(BJ) against ωB97M-V": {"on_each_member's_sign": {"agree": 3, "disagree": 0}, "on_each_pair's_order": {"agree": 3, "disagree": 0}, "mean_difference": -0.1, "mean_absolute_difference_as_percent_of_the_mean_size": 5.3, "mean_absolute_difference_in_changes_between_members_as_percent_of_their_mean_size": 4.2}, "r²SCAN-D4 against ωB97M-V": {"on_each_member's_sign": {"agree": 3, "disagree": 0}, "on_each_pair's_order": {"agree": 3, "disagree": 0}, "mean_difference": 0.0333, "mean_absolute_difference_as_percent_of_the_mean_size": 5.3, "mean_absolute_difference_in_changes_between_members_as_percent_of_their_mean_size": 6.6}, "B2GP-PLYP-D3(BJ) against ωB97M-V": {"on_each_member's_sign": {"agree": 3, "disagree": 0}, "on_each_pair's_order": {"agree": 3, "disagree": 0}, "mean_difference": -0.0533, "mean_absolute_difference_as_percent_of_the_mean_size": 2.9, "mean_absolute_difference_in_changes_between_members_as_percent_of_their_mean_size": 2.1}, "CCSD(T) against ωB97M-V": {"on_each_member's_sign": {"agree": 3, "disagree": 0}, "on_each_pair's_order": {"agree": 3, "disagree": 0}, "mean_difference": 0.0267, "mean_absolute_difference_as_percent_of_the_mean_size": 2.1, "mean_absolute_difference_in_changes_between_members_as_percent_of_their_mean_size": 3.6}}}]}